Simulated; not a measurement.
{"material": "amorphous C₅₇Si₃₂H₁₁ at 2.362 g/cm³", "nominal_atomic_percent": {"C": 57.0, "H": 11.0, "Si": 32.0}, "how_its_cells_were_made": "Learned potentials (NEPs) cooled 6 melts of about 109 atoms (starting temperature 3500 to 4000 K) at 7.7 to 33 K/ps, at the stated density. Of several coolings of each, the amorphous one of lowest energy was annealed by the learned potential PET-MAD. The amorphous ones were 4 from NEP89 and 2 from the NEP fitted to PBEsol. VASP, in r²SCAN+rVV10 without spin, then relaxed each glass's atoms at 0 K. Springs hindered gas molecules from forming while it was hot. The density is an input. So fast a quench leaves far more dangling bonds than a real film has, and the composition may really crystallise or unmix.", "cell": "Number 6 of 6. One cell's values scatter about the glass's.", "atoms_in_the_cell": {"C": 62, "H": 12, "Si": 35}, "structure": {"method": "A learned potential's quench, last relaxed in r²SCAN+rVV10 by our DFT code.", "cubic_cell_side_angstrom": 10.694, "positions_angstrom": {"C": [[4.74, 6.11, 8.87], [1.18, 3.42, 4.35], [1.8, 5.86, 3.2], [0.36, 5.44, 5.99], [5.7, 8.36, 0.53], [7.65, 0.27, 2.59], [6.98, 10.21, 6.63], [5.59, 2.32, 5.59], [8.42, 3.72, 6.3], [1.46, 2.44, 1.16], [9.82, 8.63, 5.64], [5.85, 8.05, 6.77], [0.45, 8.19, 5.43], [7.03, 8.72, 6.67], [10.19, 4.63, 8.65], [1.79, 8.15, 1.26], [3.22, 7.12, 5.62], [3.18, 4.18, 6.66], [2.81, 10.55, 3.09], [7.41, 0.48, 0.2], [5.36, 1.46, 10.56], [0.83, 5.17, 0.48], [6.3, 3.07, 8.48], [10.58, 9.43, 0.72], [3.51, 9.53, 7.64], [5.89, 5.26, 6.17], [1.9, 6.88, 8.28], [0.3, 3.53, 8.82], [7.19, 4.43, 3.74], [0.99, 8.38, 4.15], [8.81, 6.2, 0.15], [4.65, 9.95, 4.72], [3.77, 0.11, 7.86], [0.56, 8.8, 1.76], [8.93, 10.28, 2.29], [7.81, 7.2, 10.66], [6.06, 7.13, 3.44], [4.24, 4.64, 3.87], [2.85, 1.06, 5.22], [6.78, 0.5, 1.47], [9.42, 10.17, 0.95], [9.34, 9.67, 4.77], [4.94, 9.09, 1.59], [7.44, 0.73, 3.92], [3.22, 3.74, 9.69], [0.16, 8.87, 3.1], [8.71, 0.13, 10.58], [7.16, 1.87, 8.9], [9.16, 0.54, 9.31], [6.62, 1.18, 9.98], [3.96, 1.38, 7.92], [5.44, 1.08, 1.22], [3.46, 0.08, 4.26], [0.04, 2.61, 1.86], [2.74, 3.06, 1.81], [0.75, 7.23, 9.18], [6.9, 7.58, 0.93], [9.68, 9.61, 3.37], [8.66, 5.11, 1.02], [3.79, 6.02, 1.06], [8.44, 1.46, 8.49], [7.19, 7.14, 2.36]], "H": [[7.78, 7.72, 9.7], [10.16, 0.25, 8.98], [1.93, 0.46, 2.89], [10.0, 2.04, 1.27], [6.41, 10.5, 7.52], [2.05, 1.56, 4.69], [7.98, 10.6, 6.8], [2.32, 0.48, 5.99], [6.65, 3.91, 9.1], [8.1, 7.64, 2.7], [1.61, 1.38, 0.92], [5.96, 9.04, 10.4]], "Si": [[1.36, 3.8, 6.18], [10.25, 4.45, 1.63], [10.52, 2.29, 3.73], [9.25, 2.09, 6.9], [2.56, 7.43, 3.9], [0.3, 5.1, 4.08], [6.56, 3.56, 6.67], [4.57, 2.49, 9.23], [2.92, 8.36, 8.91], [3.26, 5.1, 8.39], [2.54, 4.11, 3.33], [0.73, 2.11, 7.6], [4.24, 8.69, 6.18], [4.43, 7.13, 10.36], [1.44, 3.58, 10.31], [3.19, 9.1, 2.0], [5.61, 3.31, 3.95], [6.13, 0.5, 5.18], [1.96, 6.29, 1.43], [5.17, 8.71, 3.37], [1.45, 6.92, 6.45], [4.95, 5.78, 2.52], [4.55, 2.41, 2.08], [3.83, 2.32, 6.31], [10.4, 5.94, 9.9], [5.78, 6.42, 7.52], [8.49, 7.51, 6.38], [8.71, 3.74, 4.44], [3.89, 4.18, 0.68], [9.47, 5.18, 7.01], [7.18, 5.27, 2.09], [1.11, 8.72, 10.22], [6.94, 6.06, 4.81], [4.09, 5.38, 5.56], [9.02, 0.79, 4.93]]}}, "density": {"method": "It's an input.", "g_per_cm3": 2.36}, "pressure": {"method": "The static pressure at that density, in r²SCAN+rVV10 by our DFT code.", "known_error": "It was within 1.5 GPa of VASP's in 19 films. It depends on the quench, and isn't a prediction of a deposited film's stress.", "gpa": 0.3}, "thermal_conductivity": {"method": "Calculated by the harmonic theory of Allen and Feldman, in r²SCAN+rVV10 without spin, by our plane-wave PAW DFT code. That relaxed the cell's atoms again at its volume, to 0.003 eV/Å, and found its force constants by perturbation theory, at 500 eV and the k-point (¼, ¼, ¼). They were interpolated to 4×4×4 wavevectors. The long-ranged forces of the Born charges are left out in this cell, where the filled and empty levels at that k-point, which may be a defect's, lie within 0.5 eV, and the levels there are smeared by 0.05 eV. A mode's diffusivity sums its couplings to the others by the heat flux, and we gave that sum's delta function a Gaussian's standard deviation of 1.9 meV, which is four spacings of the lower half of the modes. The modes have Bose–Einstein statistics, and the structure is frozen at every temperature. Anharmonicity, the long free paths of sound waves, any electrons' heat and a film's interfaces are left out.", "known_error": "It failed its check, and can read far too low. For 17 films of silicon nitride, silicon and carbon at room temperature, it gave a median 0.7 of the measured value, and 0.4 to 1.0 for eight in ten. It told them apart no better than one constant does. Hydrogenated silicon came out at a third of the measured value, and a bulk diamond-like carbon at under a tenth. Three carbon films read 0.8 to 1.5 at room temperature, and 0.4 to 0.9 at 100 K.", "cautions": ["Some of these results are doubtful; see the notes after them."], "at_300_k_w_per_m_k": 0.913, "along_x_y_and_z_at_300_k_w_per_m_k": [0.953, 0.736, 1.05], "by_temperature_w_per_m_k": {"100 K": 0.386, "150 K": 0.595, "200 K": 0.742, "250 K": 0.843, "300 K": 0.913, "400 K": 1.0, "500 K": 1.05, "600 K": 1.08}, "notes_on_the_results": {"cautions": ["In this cell, halving or doubling the Gaussian changes the value at 100 K by 11%."]}}, "run_times": ["r²SCAN+rVV10 relaxation, perturbation theory and Allen–Feldman sums in our DFT code (109 atoms): 553 s on 16 vCPUs (AMD EPYC)."]}